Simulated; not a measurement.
{"formula": "Li2CaSiO4", "space_group": "I-42m", "property": "spin–orbit splittings at the band edges", "method": {"name": "r²SCAN with spin–orbit coupling", "program": "dft", "known_error": "In our tests on 11 semiconductors with no atom heavier than tellurium, r²SCAN's split-off energies were typically 5% under the measured ones (in Carrier and Wei, arXiv:cond-mat/0403409), while its gaps are usually too narrow, and its spin splittings have had only one test against measurement (Sakano et al., arXiv:1205.3005)."}, "notes": ["The bands, and so the gap, were made self-consistent with spin–orbit coupling, with no atom moved.", "Coordinates of k are in the reciprocal axes of the conventional cell.", "The remaining notes are on the crystal's structure and ground state.", "The gap in r²SCAN is typically 20 to 30% too narrow, by our tests."], "structure": {"cell": {"a": 5.029, "c": 6.459}, "sites": [["Li", "4d", 0, 0.5, 0.25], ["Ca", "2a", 0, 0, 0], ["Si", "2b", 0, 0, 0.5], ["O", "8i", 0.1905, 0.1905, 0.3571]], "relaxed_in": "r²SCAN", "starting_structure": "a measured one from the Crystallography Open Database"}, "values": {"r²SCAN_gap_without_the_coupling_eV": 6.22, "r²SCAN_gap_with_the_coupling_eV": 6.22, "valence_top_at": "zone-boundary point k = (0, 0, 1)", "conduction_bottom_at": "Γ", "valence_spin_splitting_meV": 0, "valence_spin_splitting_coefficient_α_eV_Å": "under 0.05", "conduction_spin_splitting_meV": 0, "conduction_spin_splitting_coefficient_α_eV_Å": "under 0.05"}, "ground_state": {"method": "r²SCAN", "program": "dft", "energy_above_hull_meV_per_atom": 0, "magnetic_order": "none"}, "notes_on_the_results": {"notes": ["Without the coupling, the valence edge at the zone-boundary point k = (0, 0, 1) has three levels within 269 meV. With it, the second pair of levels there lies 264 meV lower than the first, and the third 274 meV lower. The closest fit to one threefold level has a split-off energy of 15 meV. That doesn't count as a value, since unrelated levels can fit so small an energy by chance.", "Without the coupling, the conduction edge isn't a threefold level that lies clear of the other bands, so it gets no split-off energy.", "Spins at the valence edge: the band's two branches lie within 1 meV of each other. Near the zone-boundary point k = (0, 0, 1) they have no splitting that is linear in k, or one with a coefficient under 0.05 eV Å.", "Spins at the conduction edge: the band's two branches lie within 1 meV of each other. Near Γ they have no splitting that is linear in k, or one with a coefficient under 0.05 eV Å."]}, "run_times": {"this_property": ["r²SCAN+SOC single point with band energies (8 atoms, 5×5×5 k-mesh, with a search for the band edges over many further k-points): 9 s on 16 vCPUs (AMD EPYC)."]}}